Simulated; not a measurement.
{"formula": "BaRhCu", "space_group": "P-6m2", "property": "orbital make-up of the electronic states", "method": {"name": "r²SCAN, with Löwdin's projections of the states", "program": "our DFT code", "known_error": "In our tests on 61 crystals, our DFT code and VASP agreed within 0.05 eV on a centre and 1 point on a share nine times in ten, but another choice of orbitals often changes a share by 10 to 60% of itself, and typically moves a centre by 0.1 eV, or by 0.3 for an early metal's d and 0.7 for a metal's p."}, "notes": ["Our DFT code projects the states on free atoms' orbitals, made orthogonal by Löwdin's method, and our own script averages over energy, so counts and shares are approximate.", "A shell's centre is the mean energy of the middle 80% of its filled states, over all its element's atoms, and its marks are the means around their 10% and 90% points. Its count includes its share of the bonds, so a formally empty shell has one too.", "Energies are from the Fermi level, and states are counted down to −12 eV, or −17 for Ba 5p. A shell may have gaps between its marks, so its centre is a mean and needn't be a level. Weight in a distant band can pull a mark far out, and the centre too.", "Densities of states are of both spins, and are converged to about 5%, except beside narrow peaks and in dips. Those at the Fermi level are averaged over about 0.1 eV, so beside a steep edge they take in its tail.", "The rest of the states lies in shells that aren't named, such as most elements' outer s, or in no orbital, as between the atoms. Most metals' empty p shells aren't projected on, so their neighbours' counts and shares take in part of that weight.", "The empty d shell of Ba is projected on for the shares, and not for the counts.", "The d shell of Ba is wide enough to take in part of the neighbours' states, so its weight at the Fermi level can be too high.", "These states are calculated without spin–orbit coupling, which would split Ba 5p."], "values": {"filled_shells": {"Ba 5p": {"electrons_per_atom": 6.0, "centre_eV": -13.15, "lower_mark_eV": -13.5, "upper_mark_eV": -12.9}, "Rh 4d": {"electrons_per_atom": 8.9, "centre_eV": -1.49, "lower_mark_eV": -3.3, "upper_mark_eV": -0.6}, "Cu 3d": {"electrons_per_atom": 9.7, "centre_eV": -2.84, "lower_mark_eV": -3.4, "upper_mark_eV": -1.4}}, "states_at_the_fermi_level_per_eV_per_atom": 0.27, "mean_states_per_eV_per_atom_in_ranges_from_the_fermi_level": {"−1.5 to 0 eV": 1.71, "−0.3 to 0 eV": 0.43, "0 to 0.3 eV": 0.22, "0 to 1.5 eV": 0.43}, "shares_at_the_fermi_level_percent": {"Rh 4d": 53, "Cu 3d": 17, "Ba 5d": 10, "the rest": 20}, "states_at_the_fermi_level_per_eV_per_atom_of_its_element": {"Ba 5d": 0.083, "Rh 4d": 0.43, "Cu 3d": 0.14}}, "structure": {"cell": {"a": 4.219, "c": 4.653}, "sites": [["Ba", "1a", 0, 0, 0], ["Rh", "1d", "1/3", "2/3", 0.5], ["Cu", "1f", "2/3", "1/3", 0.5]], "relaxed_in": "r²SCAN", "starting_structure": "a calculated one from the Alexandria database"}, "ground_state": {"method": "r²SCAN", "program": "our DFT code", "energy_above_hull_meV_per_atom": 83, "magnetic_order": "none"}, "notes_on_the_results": {"notes": ["Within 1.5 eV of the Fermi level the density of states, per eV and atom and averaged over about 0.1 eV, is highest (2.99) at −0.75 eV. It stays above half of that from −1.83 to −0.53 eV, which reaches beyond those 1.5 eV. Within 1.5 eV of the Fermi level it is lowest (0.17) at +0.10 eV."]}, "run_times": {"this_property": ["Our DFT code, r²SCAN single point with density of states, 2 runs (3 atoms, 800 k-points, 4,536-point k-mesh for the density of states): 22 s each on 4 vCPUs (AMD EPYC).", "Of these, the runs added for the analysis of the shells (methods run: r²SCAN) used 88 vCPU-seconds.", "Of these, the runs added for the analysis of the Fermi level (methods run: r²SCAN) used 88 vCPU-seconds.", "A calculation may also rest on runs that weren't added for it."]}}